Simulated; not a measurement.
{"formula": "La2Ti2O7", "space_group": "Cmc2_1", "property": "orbital make-up of the electronic states", "method": {"name": "r²SCAN, with Löwdin's projections of the states", "program": "our DFT code", "known_error": "In our tests on 61 crystals, our DFT code and VASP agreed within 0.05 eV on a centre and 1 point on a share nine times in ten, but another choice of orbitals often changes a share by 10 to 60% of itself, and typically moves a centre by 0.1 eV, or by 0.3 for an early metal's d and 0.7 for a metal's p."}, "notes": ["Our DFT code projects the states on free atoms' orbitals, made orthogonal by Löwdin's method, and our own script averages over energy, so counts and shares are approximate.", "A shell's centre is the mean energy of the middle 80% of its filled states, over all its element's atoms, and its marks are the means around their 10% and 90% points. Its count includes its share of the bonds, so a formally empty shell has one too.", "What a shell has below the lowest energy that is counted, as in the 2s bands of N, O and F, is left out, so its count can be short.", "Energies are from the valence-band top, and states are counted down to −12 eV. A shell may have gaps between its marks, so its centre is a mean and needn't be a level. Weight in a distant band can pull a mark far out, and the centre too.", "The shares of the highest filled and the lowest empty state are means over any states that are degenerate with them. Those within 0.3 eV can differ, since a flatter band nearby can outweigh that state.", "The rest of the states lies in shells that aren't named, such as most elements' outer s, or in no orbital, as between the atoms. Most metals' empty p shells aren't projected on, so their neighbours' counts and shares take in part of that weight.", "The d shell of La is wide enough to take in part of the neighbours' states, so its weight in the filled states can be too high.", "The f shell of La is empty in the free atom, so its count is mixed in from other states, and its weight in the filled states depends much on the projection.", "r²SCAN puts the empty f levels of La too low, so their share of the lowest empty states can be too high.", "The remaining notes are on the crystal's structure and ground state.", "A real form can lie above another if it is made at high pressure or temperature. DFT can also misrank two forms, as r²SCAN puts rutile above anatase, and hcp Co above bcc.", "In a wide-gap oxide of Ti, V, Nb, Ta, Mo or W, the gap in r²SCAN is typically 0 to 15% below the measured edge of absorption, by our tests."], "caution": "The crystal's structure or ground state is in some doubt; see the notes after the results.", "structure": {"cell": {"a": 3.907, "b": 25.594, "c": 5.584}, "sites": [["La", "4a", 0, 0.0524, 0], ["La", "4a", 0, 0.2021, 0.4176], ["Ti", "4a", 0, 0.337, 0.4587], ["Ti", "4a", 0, 0.4391, 0.9979], ["O", "4a", 0, 0.0497, 0.5283], ["O", "4a", 0, 0.1535, 1.0007], ["O", "4a", 0, 0.2805, 0.6738], ["O", "4a", 0, 0.2977, 0.194], ["O", "4a", 0, 0.3829, 0.8102], ["O", "4a", 0, 0.4077, 0.3177], ["O", "4a", 0, 0.4889, 0.7384]], "relaxed_in": "r²SCAN", "starting_structure": "a calculated one from the Materials Project"}, "values": {"filled_shells": {"La 5d": {"electrons_per_atom": 1.1, "centre_eV": -2.58, "lower_mark_eV": -3.7, "upper_mark_eV": -0.9}, "La 4f": {"electrons_per_atom": 0.2, "centre_eV": -1.41, "lower_mark_eV": -3.1, "upper_mark_eV": -0.3}, "Ti 3d": {"electrons_per_atom": 2.0, "centre_eV": -2.82, "lower_mark_eV": -3.8, "upper_mark_eV": -1.2}, "O 2p": {"electrons_per_atom": 4.8, "centre_eV": -1.93, "lower_mark_eV": -3.6, "upper_mark_eV": -0.4}}, "shares_within_0.3_eV_of_the_valence_band_top_percent": {"O 2p": 93, "La 4f": 2, "La 5d": 1, "Ti 3d": 1, "the rest": 2}, "shares_within_0.3_eV_of_the_conduction_band_bottom_percent": {"Ti 3d": 83, "O 2p": 9, "La 5d": 4, "La 4f": 3, "the rest": 1}, "shares_of_the_highest_filled_state_percent": {"O 2p": 95, "La 4f": 2, "La 5d": 1, "Ti 3d": 1, "the rest": 1}, "shares_of_the_lowest_empty_state_percent": {"Ti 3d": 83, "O 2p": 8, "La 5d": 6, "La 4f": 2}}, "ground_state": {"method": "r²SCAN", "program": "our DFT code", "energy_above_hull_meV_per_atom": 6, "magnetic_order": "none"}, "notes_on_the_results": {"notes": ["The remaining notes are on the crystal's structure and ground state.", "The crystal lies 6 meV per atom above another structure of this formula, a measured one (COD 1001022) in space group P2_1."]}, "run_times": {"this_property": ["Our DFT code, r²SCAN single point with density of states (22 atoms, 245 k-points, 1,960-point k-mesh for the density of states): 2.6 min on 16 vCPUs (AMD EPYC)."]}}